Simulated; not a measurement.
{"formula": "CsPtWO6", "space_group": "Imma", "property": "magnetic ground state among collinear orders", "method": {"name": "r²SCAN", "program": "dft", "known_error": "On oxides and halides that come out as metals without a U in our tests, it told rightly whether a magnet has a net moment or is an antiferromagnet in 25 of 44, and gave moments to 32 of 38 that have no magnetic order. Its competing phases and elements may have used any of our builds. Put on one zero, their energies agreed within 0.13 meV per atom in nine of ten, but about one magnetic run in fifty ended in another state."}, "notes": ["The moments are spins alone, and a site's is that within a sphere whose radius is about 0.4 of its atom's shortest bond.", "A label such as O1 counts that element's sites, in the structure's order.", "The values with spin–orbit coupling rest on a further run, with no atom moved and the spins started along c. All the others leave it out.", "Without a U, r²SCAN can turn an insulating oxide or halide with moments into a metal.", "r²SCAN can give a metal moments that are too large, or that the real one lacks, and can choose the wrong order."], "caution": "Some of these results are doubtful; see the notes after them.", "structure": {"cell": {"a": 7.116, "b": 7.317, "c": 10.307}, "sites": [["Cs", "4e", 0, 0.25, 0.6273], ["Pt", "4c", 0.25, 0.25, 0.25], ["W", "4a", 0, 0, 0], ["O", "4e", 0, 0.25, 0.3239], ["O", "4e", 0, 0.25, 0.9395], ["O", "16j", 0.1897, 0.0599, 0.1213]], "relaxed_in": "r²SCAN", "starting_structure": "a calculated one from the Alexandria database"}, "values": {"magnetic_order": "ferromagnetic", "kind_of_order_is_decided_in_this_method": true, "net_moment_μB_per_formula_unit": 0.44, "magnetisation_T": 0.039, "site_moments_μB": {"Pt": [0.28, -0.05], "O1": [0.3, 0.18, -0.28], "O2": 0.04, "O3": [0.06, 0.01]}, "spin_polarisation_at_fermi_level_percent": -57, "with_spin_orbit": {"sizes_of_spin_moments_μB": {"Pt": 0.05, "O": {"from": 0.0, "to": 0.13}}, "net_spin_moment_μB_per_formula_unit": 0.04}, "without_it_on_the_same_k_points": {"sizes_of_spin_moments_μB": {"Pt": {"from": 0.04, "to": 0.28}, "O": {"from": 0.02, "to": 0.3}}, "net_spin_moment_μB_per_formula_unit": 0.46}, "list_of_orders": [{"order": "parallel spins (0.3 μB on Pt)", "energy_meV_per_magnetic_atom": 0}, {"order": "spins opposed in half of the Pt–Pt pairs at 6.31 Å", "energy_meV_per_magnetic_atom": 6.4}, {"order": "parallel spins", "energy_meV_per_magnetic_atom": 6.9}, {"order": "spins opposed in all of the Pt–Pt pairs at 6.31 Å", "energy_meV_per_magnetic_atom": 17.5}]}, "ground_state": {"method": "r²SCAN", "program": "dft", "energy_above_hull_meV_per_atom": 62}, "notes_on_the_results": {"notes": ["By their coarse meshes of k-points, the list's energies can be several meV off.", "The polarisation is averaged over about 0.1 eV, and is negative since it favours the minority spin.", "This is the lowest state found from ten collinear starts. The list's distances and energies, per magnetic atom, are from rougher runs with fewer k-points, on the structure relaxed from parallel spins. With the full k-points, and relaxed only where that promised a gain, the best other state lies 15.4 meV per magnetic atom higher. The list leaves out further states, from +31 up. The atoms that count as magnetic here are half of the Pt.", "In its magnetic order, a distortion shifts atoms by up to 0.02 Å, which is averaged out in the structure that is given.", "It isn't a half-metal: the majority spin has a gap of 0.18 eV, but the Fermi level lies 0.07 eV below it.", "Its states at the Fermi level have no value with spin–orbit coupling, since the ground state and the further runs with it and without it don't all have the same net moment, which may or may not be the coupling's doing."]}}